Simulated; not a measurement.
{"formula": "MgB4", "space_group": "Pnma", "property": "relaxed structure and ground state", "method": {"name": "RPBE", "program": "dft", "in_general": "The crystal is relaxed with density functional theory in a plane-wave PAW code, using RPBE, a GGA functional, with spin. DFT starts from a learned potential's guess (PET-MAD or PET-OMat) where that lies near the starting structure, and from the starting structure too where the guess goes far. A few collinear magnetic orders are tried wherever a moment survives, and the relaxation keeps the starting symmetry unless such an order lowers it. All this is at 0 K, for perfectly ordered crystals, without zero-point energy, spin–orbit coupling, a Hubbard U or long-range dispersion forces."}, "values": {"volume_Å3_per_atom": 9.13, "density_g_per_cm3": 2.46, "formation_energy_eV_per_atom": -0.136, "band_gap_eV": 0.35, "least_direct_gap_eV": 0.76, "magnetic_order": "none"}, "structure": {"cell": {"a": 5.515, "b": 4.422, "c": 7.489}, "sites": [["Mg", "4c", 0.0477, 0.25, 0.1374], ["B", "4c", 0.0549, 0.25, 0.6466], ["B", "4c", 0.2236, 0.25, 0.8455], ["B", "8d", 0.1318, 0.0581, 0.4363]], "relaxed_in": "RPBE", "starting_structure": "a measured one from the Crystallography Open Database", "before_relaxation": {"space_group": "Pnma", "cell": {"a": 5.464, "b": 4.428, "c": 7.472}, "sites": [["Mg", "4c", 0.051, 0.25, 0.136], ["B", "4c", 0.059, 0.25, 0.646], ["B", "4c", 0.225, 0.25, 0.843], ["B", "8d", 0.13, 0.058, 0.434]]}}, "measured": ["Measured at an unlisted temperature: a = 5.464 Å, b = 4.428 Å and c = 7.472 Å (Comptes Rendus Hebdomadaires des Seances de l'Academie des Sciences, Serie C, Sciences Chimiques 275, 41, 1972; COD 1511477). The relaxed volume is 1.0% larger. In the measured cell, the relaxed fractional coordinates put every atom within 0.03 Å of its measured place."], "notes_on_the_results": {"notes": ["Relaxed MgB₄: space group Pnma, 20 atoms in the primitive cell, 9.13 Å³ per atom, 2.46 g/cm³", "Neighbours: Mg has 13 B at 2.39 to 2.98 Å and 2 Mg at 3.07 Å [2 more B at 3.11 Å]. B1 has 6 B at 1.76 to 1.84 Å and 2 Mg at 2.80 Å. B2 has 4 B (2 at 1.72, 1 at 1.76 and 1 at 1.83 Å) and 3 Mg (1 at 2.39 and 2 at 2.67 Å). B3 has 5 B at 1.70 to 1.84 Å and 3 Mg (1 at 2.44, 1 at 2.51 and 1 at 2.69 Å).", "Formation energy: −0.136 eV per atom, from hcp Mg (space group P6_3/mmc) and α-rhombohedral B (space group R-3m).", "Magnetism: no moments survive from a start with parallel spins.", "Band gap (RPBE): 0.35 eV, indirect, from Γ to a point near k = (0.28, 0, 0.44). The least direct gap is 0.76 eV, at a point near k = (0, 0, 0.17). Here k is in the reciprocal axes of the conventional cell."]}, "run_times": {"this_calculation": ["RPBE single point, 2 runs (20 atoms): 6 s (48 k-points, spin-polarised) and 8 s (224 k-points) on 4 vCPUs (AMD EPYC).", "RPBE relaxation (20 atoms, 96 k-points, 8 steps): 13 s on 4 vCPUs (AMD EPYC).", "RPBE single point with band energies (20 atoms, 120 k-points, bands at 138 k-points): 14 s on 16 vCPUs (Intel Xeon).", "RPBE single point with band energies, 3 runs (20 atoms, 120 k-points): from 6 s (bands at 34 k-points) to 7 s (bands at 41 k-points) on 4 vCPUs (AMD EPYC), summing to 19 s.", "Together these used 6.8 vCPU-minutes."]}}